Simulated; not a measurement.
{"step": "COOH* → CO2* + H*", "face": "NiSi(010)", "about": "Part of a network of reactions for the thermal atomic layer deposition of NiSi on itself. The slab was cut from the crystal at rev-vdW-DF2's lattice (a = 5.156, b = 3.364, c = 5.600 Å), and is 6.7 Å thick, with its lowest 40% of atoms held and Ni and Si outermost. In rev-vdW-DF2 its surface energy is 16% above that of the lowest face that was tried, (111), at chemical potentials midway between those of the film's equilibria with its two neighbouring solids. In rev-vdW-DF2's tests of this slab with Cl, CO and an adatom, a finer k-mesh than the energies' moved an energy of adsorption by up to 0.01 eV (0.9%), a wider cell (where the site was the same) by 0.05 eV (3.9%), and more held layers by 0.03 eV (2.3%), where the percentages are of those energies' mean size. Large adsorbates in the wide cell also shift the top atoms sideways, by up to 0.5 Å, which those tests don't cover. ", "method": "Plane-wave PAW DFT in our DFT code. rev-vdW-DF2 made the structures and vibrations, from starts that learned potentials proposed, and r²SCAN+rVV10, optB88-vdW and RPBE are single points on those structures. optB88-vdW is close kin to rev-vdW-DF2, so their agreement shows little, and RPBE has no dispersion, so it binds large fragments too weakly. A star marks what is adsorbed. Each fragment is alone in its cell on a clean face, where a film that grows is crowded and rough. Energies are electronic, with no zero-point energy unless they say so. The slab is Ni40Si40, with its lowest 32 atoms held, in a cell of 1.16 nm² by 22.5 Å, with a dipole correction. Its k-mesh is 2×2 shifted for structures and 3×3 shifted for energies, which are extrapolated from a Gaussian smearing of 0.2 eV. Each energy had a search for lower electronic states. rev-vdW-DF2's also tested for a magnet, and the other methods have spin only where it found one. Wavenumbers are with the slab held still, so by the reduced mass the stretch of a bond to one of its atoms is too low, by up to about half where that atom is much the lighter. Reactants and products are each at their lowest found, and apart, from runs that aren't among those timed here. Atoms count as bonded within 1.22 times the sum of their covalent radii plus 0.1 Å, and hollows of different stacking aren't told apart.", "search": "The learned potential PET-MAD began 18 scans and 40 guesses with the bonds half made, and refined the lowest, which it also tried at 24 other places. Another learned potential climbed from 32 copies of the lowest tops. DFT tried 2 of the lowest paths, and a lower one may exist. Moves between sites and conformers are taken to be faster than the step. One calculator jumped between all these structures, which is the likely cause of any warning on its trajectory's energy.", "known_errors": ["Against 15 barriers of small molecules on Ru, Rh, Ir and NiAl, derived from measurements (three are those of functionals that match molecular beams, one of them RPBE), the mean absolute error was 0.41 eV (46% of the mean size) in rev-vdW-DF2, 0.50 (55%) in r²SCAN+rVV10, 0.35 (39%) in optB88-vdW and 0.16 (18%) in RPBE. On average rev-vdW-DF2 put the 7 from the gas 0.56 eV (77%) too low, the 5 splittings on the surface 0.29 eV (31%) too low and the 3 recombinations 0.28 eV (22%) too high. In rev-vdW-DF2, 29 differences between them of over 0.2 eV (0.87 on average) were 58% off, and 86% had the right sign. So rev-vdW-DF2 missed our pass mark (0.2 eV and 25%, with differences under 50% off and 85% right in sign). RPBE met it. Trends between faces are barely tested. No measured case had a halogen, a precursor or a large ligand, or was on Mo or a silicide.", "A random 162 steps were searched again on PET-MAD alone, about three times as hard and from another seed. In rev-vdW-DF2 its top was over 0.1 eV lower (about 14% of a typical barrier) in 24, and that much higher in 11. Only 10 of the lower ones were converged saddles that lead to the products, and those were at most 0.5 eV lower.", "As a test of the program alone, VASP made r²SCAN+rVV10 single points on the same structures for 1099 steps of smaller fragments without spin. Its barriers differed from our DFT code's by a mean 0.004 eV (0.6% of their mean size), and by at most 0.03."], "outcome": "The top is a saddle that was converged on DFT's forces, with a negative curvature along its mode. DFT relaxations from its two sides gave the structures before and after it. Those could stop at 0.05 eV/Å, so either may be a shelf and no true minimum.", "top_above_the_reactants_eV": {"rev-vdW-DF2": 0.54, "r²SCAN+rVV10": 0.55, "optB88-vdW": 0.54, "RPBE": 0.57, "range": "0.03 eV, 5% of their mean size (0.01 eV without RPBE)"}, "reaction_energy_eV": {"rev-vdW-DF2": -0.47, "r²SCAN+rVV10": -0.59, "optB88-vdW": -0.55, "RPBE": -0.55, "range": "0.12 eV, 22% of their mean size (0.12 eV without RPBE)", "signs": "agree"}, "rates": {"about": "By transition-state theory, at kT/h over the highest in free energy of the top and the two sides, with no tunnelling, diffusion or count of equivalent paths. Where two fragments meet, a constant is per site, and is to be multiplied by both coverages. The adsorbate's atoms vibrate harmonically on a rigid slab, with imaginary modes and those under 50 cm⁻¹ raised to that, which understates the entropy of what is loosely bound.", "°C": [200, 300, 400], "forward": {"rev-vdW-DF2_zero_point_change_to_the_top_eV": -0.19, "rev-vdW-DF2_prefactor_over_the_top_at_300_°C_per_s": "4.2e+12", "log10_rate_constant_per_s": {"rev-vdW-DF2": [8.8, 9.5, 10.0], "r²SCAN+rVV10": [8.7, 9.4, 10.0], "optB88-vdW": [8.8, 9.5, 10.0], "RPBE": [8.6, 9.3, 9.9], "range": [0.2, 0.2, 0.1], "range_without_RPBE": [0.1, 0.1, 0.0]}}, "backward": {"rev-vdW-DF2_zero_point_change_to_the_top_eV": -0.06, "rev-vdW-DF2_prefactor_over_the_top_at_300_°C_per_s": "2.0e+12", "log10_rate_constant_per_s": {"rev-vdW-DF2": [2.1, 3.9, 5.1], "r²SCAN+rVV10": [0.7, 2.8, 4.2], "optB88-vdW": [1.3, 3.2, 4.6], "RPBE": [1.0, 3.0, 4.4], "range": [1.4, 1.1, 0.9], "range_without_RPBE": [1.4, 1.1, 0.9]}}}, "in_rev-vdW-DF2": {"apart": {"COOH*": "O to 1 Si; C to 1 Ni", "H*": "H to 1 Si", "CO2*": "O to 1 Si; C to 1 Si"}, "along_the_path": {"before": {"eV_against_the_top_on_the_structures_mesh": -0.53, "parting_O3–H4_Å": 0.98, "bonded": "O to 1 Si; C to 1 Si"}, "top": {"eV_against_the_top_on_the_structures_mesh": 0.0, "parting_O3–H4_Å": 1.29, "bonded": "O to 1 Si; C to 1 Si; H to 1 Si"}, "after": {"eV_against_the_top_on_the_structures_mesh": -1.02, "parting_O3–H4_Å": 3.27, "bonded": "O to 1 Si; C to 1 Si; H to 1 Si"}}, "at_the_top": {"bonds_to_the_slab_Å": {"O1–Si(s)": [1.78], "C2–Si(s)": [1.93], "H4–Si(s)": [1.83]}, "own_bonds_Å": {"O1–C2": 1.33, "C2–O3": 1.26}, "bader_charge_e": -1.3, "bader_charges_e": {"O1": -1.3, "C2": 0.86, "O3": -1.05, "H4": 0.2}, "work_function_eV": {"clean": 5.01, "with_it": 5.19}, "largest_move_of_a_slab_atom_Å": 0.17, "wavenumbers_cm-1": "1371i 142 168 294 347 398 523 754 835 1058 1200 1473", "structure_Å": "O1 0.00 0.00 1.55; C2 -0.45 -1.25 1.44; O3 -0.03 -2.12 2.25; H4 -0.02 -3.24 1.61; Si(s) 0.50 0.82 0.05; Si(s) -1.63 -1.56 -0.05; Si(s) 0.40 -4.22 0.12"}}, "run_times": ["a search for a fragment's poses with the learned potential PET-MAD (84 atoms): 520 s on 16 vCPUs (AMD EPYC).", "a search for a step's saddles with the learned potential PET-MAD (84 atoms): 989 s on 16 vCPUs (Intel Xeon).", "rev-vdW-DF2 search for a saddle and its ends in our DFT code, with the learned potential PET-MAD choosing the steps (84 atoms): 595 s on 16 vCPUs (AMD EPYC).", "rev-vdW-DF2 relaxation of a slab in our DFT code (80 atoms): 40 s on 16 vCPUs (Intel Xeon).", "rev-vdW-DF2 single point on a slab in our DFT code, with a search for lower electronic states, 3 runs (80 to 84 atoms): 25 to 288 s each on 16 vCPUs (AMD EPYC, Intel Xeon).", "r²SCAN+rVV10 single point on a slab in our DFT code, with a search for lower electronic states, 2 runs (80 to 84 atoms): 223 to 243 s each on 16 vCPUs (Intel Xeon).", "optB88-vdW single point on a slab in our DFT code, with a search for lower electronic states, 2 runs (80 to 84 atoms): 48 to 89 s each on 16 vCPUs (Intel Xeon).", "RPBE single point on a slab in our DFT code, with a search for lower electronic states, 2 runs (80 to 84 atoms): 28 to 37 s each on 16 vCPUs (AMD EPYC).", "searches for saddles and their ends with a learned potential, and not DFT (84 atoms): 22 s on one shared H100.", "rev-vdW-DF2 force constants of an adsorbate by finite differences in our DFT code (84 atoms): 575 s on 16 vCPUs (AMD EPYC)."]}